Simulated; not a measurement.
{"formula": "Rb2CrF5", "space_group": "Pnma", "property": "surface energy and band edges", "of": {"face": "(1 0 1)", "termination": "Rb, with 2 F at 0.08 Å beneath it as cut"}, "method": {"name": "r²SCAN+U (U = 1 eV on Cr) on a slab, with HSE06 for the band edges that are marked so", "program": "dft", "known_error": "Magnets with a gap are untested, and on ten faces of other crystals ionisation energies were on average 0.8 eV too low in r²SCAN and 0.4 eV off in HSE06, and up to 1.7 and 1.1 too low. No slab in those tests had a U."}, "notes": ["The slab was started in the crystal's magnetic order, and no other was tried at the face.", "The band edges are the crystal's own, and leave out the face's states in the gap.", "The moments are sizes, for each element's outermost atoms, however deep those lie. Each is within a sphere whose radius is about 0.4 of its atom's shortest bond, so a change in that bond at the face changes the value by that alone.", "The cut breaks 24.6 Rb–F (2.83 to 3.31 Å) bonds per nm², for the two new faces together.", "With a U, the d or f electrons at a face may have several states, and no other was sought.", "The slab is bare and stoichiometric. A learned potential (PET-OMat) chose its cut and starting positions, from which r²SCAN+U relaxed it, with its middle held. A reconstruction may have been missed.", "The remaining notes are on the crystal's structure and ground state.", "In our tests on five chlorides and bromides, the gap in r²SCAN with a U was up to 1.5 eV too narrow. We have tested no fluoride, whose gap may be several eV too narrow.", "r²SCAN+U can choose the wrong magnetic order, or give one to a crystal that really has none."], "structure": {"cell": {"a": 7.483, "b": 5.75, "c": 11.996}, "sites": [["Rb", "4c", 0.0103, 0.25, 0.2243], ["Rb", "4c", 0.352, 0.25, 0.9162], ["Cr", "4c", 0.3424, 0.25, 0.5618], ["F", "4a", 0, 0, 0], ["F", "4c", 0.2126, 0.25, 0.4235], ["F", "4c", 0.4863, 0.25, 0.6905], ["F", "8d", 0.1955, 0.0137, 0.6181]], "relaxed_in": "r²SCAN+U (U = 1 eV on Cr)", "starting_structure": "a measured one from the Crystallography Open Database", "slab": {"atoms": 96, "thickness_A": 19.0, "surface_cell": {"a": 5.75, "b": 14.14, "gamma": 90.0}}}, "values": {"surface_energy_J_per_m2": 0.3, "ionisation_energy_eV": 5.6, "electron_affinity_eV": 1.63, "ionisation_energy_hse06_eV": 6.79, "electron_affinity_hse06_eV": 1.04, "gap_at_face_eV": 3.11, "filled_surface_states_above_valence_top_eV": 0.59, "empty_surface_states_below_conduction_bottom_eV": 0.27, "tensile_surface_stress_averaged_over_directions_N_per_m": 0.0, "outer_atoms_move_out_from_slab_middle_A": {"Rb": -0.21}, "moment_within_spheres_of_topmost_atoms_μB": {"Cr": 2.34}, "their_moment_within_spheres_in_the_crystal_μB": {"Cr": 2.37}}, "ground_state": {"method": "r²SCAN+U", "program": "dft", "energy_above_hull_meV_per_atom": 0, "magnetic_order": "antiferromagnetic"}, "run_times": {"this_property": ["The learned potential PET-OMat, first guess at the structure, which DFT may not use (32 atoms): 9 s on 4 vCPUs (Intel Xeon).", "The learned potential PET-OMat, screening and relaxations of candidate slabs, 4 runs: from 82 s (at most 96 atoms, 1 face) to 6.8 min (at most 96 atoms, 12 faces) on 16 vCPUs (Intel Xeon), summing to 13 min.", "r²SCAN+U relaxation in a fixed cell, 6 runs (spin-polarised, cell with vacuum): from 33 s (32 atoms, 9 k-points, 4 steps) to 3.0 min (96 atoms, 6 k-points, 6 steps) on 16 vCPUs (AMD EPYC), summing to 11 min.", "r²SCAN+U single point, 11 runs (spin-polarised): from 20 s (32 atoms, 36 k-points) to 1.9 min (96 atoms, 8 k-points, cell with vacuum) on 16 vCPUs (AMD EPYC), summing to 11 min.", "r²SCAN+U single point (32 atoms, 6 k-points, spin-polarised, cell with vacuum): 59 s on 4 vCPUs (AMD EPYC).", "r²SCAN+U single point with band energies, 3 runs (spin-polarised, cell with vacuum): from 2.1 min (64 atoms, 12 k-points, bands at 22 k-points) to 5.0 min (96 atoms, 8 k-points, bands at 18 k-points) on 16 vCPUs (AMD EPYC), summing to 11 min.", "r²SCAN+U single point with band energies (32 atoms, 18 k-points, bands at 1 k-point, spin-polarised): 44 s on 4 vCPUs (AMD EPYC).", "HSE06 single point with band energies (32 atoms, 18 k-points, bands at 4 k-points, spin-polarised): 2.2 min on 16 vCPUs (AMD EPYC).", "HSE06 single point, 3 runs (spin-polarised, cell with vacuum): from 1.8 min (32 atoms, 6 k-points) to 5.4 min (64 atoms, 6 k-points) on 16 vCPUs (AMD EPYC), summing to 11 min.", "Together these used 16 vCPU-hours.", "These runs were for 3 cuts of its faces together."]}}